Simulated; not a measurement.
{"material": "La₃In on InP(110)", "family": "metallic compounds on III–V and II–VI semiconductors", "design": {"semiconductor": "InP", "face": "(110)", "contact": "La3In"}, "name": "La₃In on InP(110)", "semiconductor": "InP", "semiconductor_face": "(110)", "contact": "La3In", "contact_structure": "relaxed from COD 1538828", "contact_space_group": "Pm-3m", "spin": "none, so any magnetic order is left out", "terminating_element": null, "segregated_element": null, "method": "Periodic cells of alternating semiconductor and contact, each with two interfaces and its own orientation of the contact, which takes the strain. The learned potential PET-MAD chose each cell's endings and arrangement. Our DFT code then relaxed all but the semiconductor's middle in r²SCAN (PAW, 480 eV). A barrier joins r²SCAN's Fermi level to the bulk's HSE06 band edges through the electrostatic potential in that middle, with spin–orbit coupling in the valence edge. It and the interface energy are means of the cell's two interfaces. The interface energy is against the bulk semiconductor and the strained contact, whose strain energy is the learned potential's, at the chemical potentials given, and against the pure element for any added atoms. A relaxation has settled once its forces are under 0.12 eV/Å and the next step promises under 0.03 eV, or once they are under 0.35 eV/Å and two steps have gained under 0.03 eV.", "check_against_measurements": {"summary": "This method failed its comparison with measurements on such contacts. Against 47 published barriers of cleanly laid contacts on III–V crystals, nearly all pure metals and two on an antimony-covered face, it was 0.30 eV off (root mean square), and 0.19 eV too low on average. The difference between two contacts on one crystal was 0.22 eV off, which is worse than the 0.17 eV of predicting none, though the difference between two semiconductors under one metal did beat that. These compounds, the ordered alloys and interface energies are unchecked. So these values are this method's, and aren't known to be a real contact's.", "properties": {}}, "notes": ["every interface is clean and at 0 K; the search lets the outer 3 to 4 Å of each crystal mix, which for a reactive metal can take up most or all of the contact, as that may be only 11 Å thick", "the search is short and can miss the lowest arrangement, and the barriers have no image lowering or band bending", "the k-mesh is shifted to leave out the zone's centre, so states at a band's very edge aren't sampled; a negative barrier means that the Fermi level lies in the band, and its size is rough", "VASP supplied the band edges' small steps from the k-mesh to the true extrema, and the spin–orbit shift"], "caution": "Some of these results are doubtful; see the notes after them.", "electron_barrier_eV": 0.28, "hole_barrier_eV": 1.05, "hse06_band_gap_eV": 1.34, "interface_energy_J_per_m2": -2.29, "values_are": "means over the cells", "cells_without_a_result": 0, "barrier_standard_error_eV": 0.14, "barrier_standard_error_is": "from the 0.14 eV by which such a contact's cells usually scatter", "chemical_potentials_against_the_elements_eV": {"In": -0.38, "P": -0.38, "La": -0.4}, "cells": [{"contact_face": "(110)", "contact_strains_percent": [0.8, 0.8], "area_angstrom2": 73.9, "formula": "In45La30P41", "electron_barrier_eV": 0.28, "hole_barrier_eV": 1.05, "interface_energy_J_per_m2": -2.29, "k_mesh": [4, 4, 1], "largest_force_eV_per_angstrom": 0.104, "relaxation_settled": true, "thickest_mixed_layer_angstrom": 7.5, "contact_atoms": 38, "contact_atoms_over_3.6_angstrom_from_the_semiconductors": 11, "structure_from_the_learned_potential": {"lattice_angstrom": [[4.174, 5.904, 0.0], [-8.349, 5.904, 0.0], [-1.522, 3.334, 43.39]], "species": ["In", "In", "La", "P", "La", "P", "In", "La", "P", "La", "P", "In", "La", "La", "P", "In", "La", "P", "In", "In", "In", "In", "La", "P", "P", "In", "P", "In", "P", "In", "P", "In", "P", "In", "In", "In", "In", "P", "P", "P", "In", "In", "In", "P", "P", "P", "In", "In", "In", "P", "P", "P", "In", "In", "In", "P", "P", "P", "In", "In", "In", "P", "P", "P", "In", "In", "In", "P", "P", "P", "P", "In", "P", "In", "In", "P", "In", "In", "P", "P", "In", "La", "P", "In", "La", "La", "La", "La", "P", "P", "P", "P", "La", "In", "In", "P", "La", "La", "La", "La", "In", "In", "La", "La", "La", "La", "La", "La", "In", "In", "La", "La", "La", "La", "La", "La"], "cartesian_positions_angstrom": [[-4.741, 9.37, -18.736], [-0.598, 6.514, -18.266], [-2.579, 3.271, -18.134], [-4.673, 5.239, -17.809], [-7.082, 6.852, -17.678], [-0.197, 3.478, -16.695], [-3.443, 7.479, -16.727], [2.165, 4.854, -16.132], [0.597, 7.49, -16.049], [-5.179, 4.026, -15.215], [-7.63, 5.564, -15.099], [-5.906, 7.619, -14.72], [-1.03, 1.953, -14.352], [-1.097, 6.078, -14.217], [1.564, 5.496, -13.162], [-4.166, 6.418, -12.739], [-4.393, 9.832, -12.644], [-1.533, 8.541, -12.507], [-3.132, 3.656, -12.368], [-6.92, 7.408, -11.879], [2.775, 6.65, -11.103], [-6.041, 4.786, -10.767], [-1.889, 6.714, -10.145], [-4.39, 10.541, -9.677], [-3.895, 4.599, -9.474], [1.968, 2.971, -9.499], [-0.044, 4.61, -9.421], [-1.957, 2.892, -9.305], [-2.092, 7.524, -7.395], [-4.154, 11.781, -7.349], [-6.256, 7.405, -7.364], [-4.127, 5.96, -7.259], [2.09, 7.329, -7.218], [-0.058, 5.933, -7.225], [-2.087, 8.855, -5.218], [-6.262, 8.855, -5.218], [-2.087, 2.952, -5.218], [-4.174, 4.428, -5.218], [-4.174, 10.331, -5.218], [0.0, 4.428, -5.218], [-4.174, 5.904, -3.131], [-4.174, 11.807, -3.131], [0.0, 5.904, -3.131], [-2.087, 7.38, -3.131], [-6.262, 7.38, -3.131], [2.087, 7.38, -3.131], [-2.087, 8.855, -1.044], [-6.262, 8.855, -1.044], [-2.087, 2.952, -1.044], [-4.174, 4.428, -1.044], [-4.174, 10.331, -1.044], [0.0, 4.428, -1.044], [-4.174, 5.904, 1.044], [-8.349, 5.904, 1.044], [0.0, 5.904, 1.044], [-2.087, 7.38, 1.044], [-6.262, 7.38, 1.044], [2.087, 7.38, 1.044], [-2.087, 8.855, 3.131], [-6.262, 8.855, 3.131], [-2.087, 2.952, 3.131], [-4.174, 4.428, 3.131], [-4.174, 10.331, 3.131], [0.0, 4.428, 3.131], [-4.174, 5.904, 5.218], [-8.349, 5.904, 5.218], [0.0, 5.904, 5.218], [-2.087, 7.38, 5.218], [-6.262, 7.38, 5.218], [2.087, 7.38, 5.218], [-4.17, 10.356, 7.232], [-2.128, 8.866, 7.283], [0.063, 4.396, 7.316], [-2.026, 2.937, 7.324], [-6.188, 8.77, 7.401], [-4.174, 4.448, 7.464], [-4.868, 6.68, 8.897], [-4.228, 11.485, 9.498], [-1.973, 1.512, 9.52], [-2.558, 7.669, 9.584], [0.17, 5.512, 9.645], [-4.31, 3.041, 10.281], [2.18, 3.96, 10.382], [-5.992, 5.829, 11.436], [0.1, 2.534, 11.628], [-4.057, 9.054, 11.916], [-2.342, 5.879, 12.018], [1.709, 6.056, 12.756], [-0.661, 7.899, 13.093], [-2.878, 3.168, 12.977], [-7.937, 5.714, 13.37], [1.944, 3.109, 13.88], [-5.516, 4.428, 14.324], [-0.361, 4.292, 14.488], [-4.227, 7.28, 14.672], [1.494, 6.284, 15.831], [-1.418, 6.972, 15.995], [-4.792, 10.164, 15.969], [-2.97, 3.322, 15.95], [-7.714, 7.305, 15.752], [-1.946, 9.839, 17.892], [2.443, 7.092, 18.216], [-4.441, 6.88, 18.077], [0.442, 4.215, 17.94], [-2.87, 4.46, 19.486], [-7.11, 6.794, 19.834], [-0.886, 7.2, 19.888], [-4.873, 9.86, 19.925], [-3.999, 6.985, 21.649], [0.123, 4.001, 21.464], [-1.629, 9.977, 21.838], [1.883, 7.022, 21.332], [-1.151, 6.805, 23.634], [-5.143, 9.865, 23.222], [-2.906, 3.642, 22.993], [-7.435, 7.122, 23.444]]}, "structure_relaxed_in_r2scan": {"lattice_angstrom": [[4.174, 5.904, 0.0], [-8.349, 5.904, 0.0], [-1.51, 3.095, 43.517]], "species": ["In", "In", "La", "P", "La", "P", "In", "La", "P", "La", "P", "In", "La", "La", "P", "In", "La", "P", "In", "In", "In", "In", "La", "P", "P", "In", "P", "In", "P", "In", "P", "In", "P", "In", "In", "In", "In", "P", "P", "P", "In", "In", "In", "P", "P", "P", "In", "In", "In", "P", "P", "P", "In", "In", "In", "P", "P", "P", "In", "In", "In", "P", "P", "P", "In", "In", "In", "P", "P", "P", "P", "In", "P", "In", "In", "P", "In", "In", "P", "P", "In", "La", "P", "In", "La", "La", "La", "La", "P", "P", "P", "P", "La", "In", "In", "P", "La", "La", "La", "La", "In", "In", "La", "La", "La", "La", "La", "La", "In", "In", "La", "La", "La", "La", "La", "La"], "cartesian_positions_angstrom": [[-4.666, 9.773, -18.729], [-0.584, 6.763, -18.387], [-2.618, 3.494, -18.099], [-4.692, 5.463, -17.694], [-7.152, 7.003, -17.64], [-0.269, 3.554, -16.647], [-3.597, 7.737, -16.575], [2.059, 4.955, -16.094], [0.534, 7.593, -16.068], [-5.409, 4.003, -15.274], [-7.746, 5.68, -15.099], [-6.011, 7.696, -14.659], [-1.145, 2.035, -14.322], [-1.182, 6.163, -14.232], [1.468, 5.566, -13.142], [-4.197, 6.516, -12.795], [-4.451, 9.934, -12.64], [-1.459, 8.596, -12.484], [-3.162, 3.807, -12.37], [-7.044, 7.373, -11.865], [2.58, 6.695, -11.058], [-6.036, 4.816, -10.798], [-1.879, 6.702, -10.178], [-4.41, 10.609, -9.714], [-3.908, 4.614, -9.47], [1.988, 2.967, -9.525], [-0.051, 4.593, -9.449], [-2.001, 2.9, -9.232], [-2.081, 7.546, -7.415], [-4.16, 11.778, -7.359], [-6.262, 7.412, -7.368], [-4.117, 5.987, -7.253], [2.072, 7.306, -7.182], [-0.078, 5.913, -7.248], [-2.087, 8.855, -5.218], [-6.262, 8.855, -5.218], [-2.087, 2.952, -5.218], [-4.174, 4.428, -5.218], [-4.174, 10.331, -5.218], [0.0, 4.428, -5.218], [-4.174, 5.904, -3.131], [-4.174, 11.807, -3.131], [0.0, 5.904, -3.131], [-2.087, 7.38, -3.131], [-6.262, 7.38, -3.131], [2.087, 7.38, -3.131], [-2.087, 8.855, -1.044], [-6.262, 8.855, -1.044], [-2.087, 2.952, -1.044], [-4.174, 4.428, -1.044], [-4.174, 10.331, -1.044], [0.0, 4.428, -1.044], [-4.174, 5.904, 1.044], [-8.349, 5.904, 1.044], [0.0, 5.904, 1.044], [-2.087, 7.38, 1.044], [-6.262, 7.38, 1.044], [2.087, 7.38, 1.044], [-2.087, 8.855, 3.131], [-6.262, 8.855, 3.131], [-2.087, 2.952, 3.131], [-4.174, 4.428, 3.131], [-4.174, 10.331, 3.131], [0.0, 4.428, 3.131], [-4.174, 5.904, 5.218], [-8.349, 5.904, 5.218], [0.0, 5.904, 5.218], [-2.087, 7.38, 5.218], [-6.262, 7.38, 5.218], [2.087, 7.38, 5.218], [-4.156, 10.355, 7.228], [-2.102, 8.88, 7.294], [0.071, 4.404, 7.318], [-2.029, 2.958, 7.312], [-6.17, 8.764, 7.403], [-4.167, 4.485, 7.482], [-4.82, 6.749, 8.964], [-4.232, 11.521, 9.481], [-1.989, 1.53, 9.524], [-2.408, 7.627, 9.582], [0.116, 5.57, 9.64], [-4.246, 3.166, 10.291], [2.196, 3.979, 10.362], [-6.028, 5.76, 11.392], [0.129, 2.578, 11.596], [-4.077, 9.082, 11.908], [-2.274, 6.008, 12.092], [1.723, 6.095, 12.695], [-0.473, 8.005, 13.236], [-2.726, 3.253, 12.922], [-7.984, 5.762, 13.355], [1.953, 3.059, 13.851], [-5.626, 4.486, 14.314], [-0.166, 4.395, 14.622], [-4.051, 7.222, 14.646], [1.617, 6.398, 15.818], [-1.218, 7.089, 16.163], [-4.919, 10.05, 16.034], [-2.875, 3.434, 15.877], [-7.692, 7.294, 15.793], [-1.989, 9.958, 18.024], [2.348, 7.15, 18.272], [-4.167, 6.948, 18.036], [0.256, 4.376, 18.005], [-3.041, 4.356, 19.504], [-6.978, 6.986, 19.733], [-0.872, 7.191, 20.091], [-5.082, 10.058, 19.958], [-4.035, 7.067, 21.707], [0.128, 4.121, 21.559], [-1.846, 10.067, 21.863], [2.19, 7.078, 21.513], [-1.048, 6.879, 23.706], [-5.16, 9.946, 23.514], [-2.998, 3.867, 23.074], [-7.267, 7.224, 23.436]]}}], "notes_on_the_results": {"notes": ["the chemical potentials given are in the middle of the range that the two crystals allow; the search could add or remove atoms at those, as if from a reservoir, and the interface energy includes what that gained; had the two crystals been their only source, with pure elements left over, the same cells would give about −2.0 J/m², or less if those elements reacted in turn", "in its cell the two crystals have mixed, so the interface isn't abrupt: the barrier there is that of the mixed layer found, and not of the contact's own crystal and face, and the interface energy includes the heat of that reaction, as far as this thin cell and short search let it go"]}, "run_times": ["structure search with the learned potential PET-MAD (116 atoms): 601 s on 16 vCPUs (AMD EPYC).", "r²SCAN relaxation in our DFT code (116 atoms): 253 s on 16 vCPUs (AMD EPYC).", "r²SCAN single point in our DFT code (116 atoms): 2,215 s on 16 vCPUs (Intel Xeon)."]}